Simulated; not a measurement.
{"property": "capture of carriers at a defect's level", "host": "wurtzite GaN", "formula": "GaN", "space_group": "P6_3mc", "defect": "Mn on a site of Ga next to an interstitial N", "symbol": "Mn_Ga–N_i", "level": "(+2/+1)", "method": "Every value is calculated by DFT, and not measured, in our plane-wave PAW DFT code. Each is under its method's name: the screened hybrid HSE06; DD-r²SCAN, which is r²SCAN with a share of 1/ε∞ = 0.184 of unscreened exact exchange; the middle-range hybrid HISS; or plain r²SCAN, whose gap is too narrow. The cell has 156 sites, on r²SCAN's lattice, with one mean-value k-point and smooth cutoffs centred on 480 eV (HSE06 and HISS) and 510 eV (DD-r²SCAN and r²SCAN). Each charge's start came from a search of many sites, shapes and spins in r²SCAN and HSE06, on an earlier build. HSE06 relaxed those starts. To find two states that a downhill path joins, one charge's structure is then given the other charge and relaxed. Each method relaxed both states at those spins, and followed each along the line through the minima, with closed shells kept unpolarised. Lower electronic states were searched for at both minima's structures, and not at the other points. The points take a looser SCF tolerance than the default, which moved a test's energy by under 0.2 meV. Where the carrier leaves its orbital on the defect, the difference of the two curves is extended as a straight line. Levels have Kumagai and Oba's correction (Phys. Rev. B 89, 195205), and count from that method's own band edges. The ions beyond the cell are added, as a second vibration that a point charge displaces, to the relaxation energies, Huang–Rhys factors, light, barriers and cross-sections. Cross-sections follow Alkauskas, Yan and Van de Walle (Phys. Rev. B 90, 075202), on each method's anharmonic curves. All take HSE06's electron–phonon coupling with the bands within 26 meV of the edge, uncorrected for the cell's charge, and a point charge's Sommerfeld factor at HSE06's harmonic mean mass. That analysis is by our own code. There is no spin–orbit coupling, dispersion term, vibrational entropy or narrowing of the gap by vibrations.", "lab_check": {"result": "This kind missed most of the marks that were set before it was compared with measurements. Only its levels passed. The figures are HSE06's, mostly for Si, Ge and GaN, and no gate oxide or silicon nitride was checked.", "levels": "Passed in HSE06 and DD-r²SCAN, and missed in the other two. 55 of 57 were found, and missed by 0.13 eV on average (10% of the gap), and by up to 0.67. DD-r²SCAN's missed by 0.13, HISS's by 0.18 and r²SCAN's by 0.28. Differences within a host missed by 0.14 eV, which is 90% of their mean size, though those over 0.2 eV had the right sign in 93% of pairs. The only three in oxides (Ga₂O₃ and ZnO) were all about 0.4 eV too shallow (34 to 71% of their depth). HSE06's gaps of GaN and AlN are 8% too narrow, and the other hybrids' 5 to 16% too wide. Oxides' gaps may be further off.", "relaxation_energies": "Missed. 20 were too large by 0.17 eV on average (53% of the measured mean), as an offset and not a factor, and the other hybrids' were larger still. In GaN about 0.07 eV of that comes from how the measured ones are defined. Changes within a host were good to 28%, and those over 0.1 eV had the right sign in 96% of pairs. Ten phonon energies were 37% too low, largely as they leave out the ions beyond the cell.", "light": "Missed. All 16 energies were too low, by 0.45 eV on average (17%; DD-r²SCAN's missed by 12% and HISS's by 11%) and by up to 1.3 in ZnO, though changes over 0.2 eV within a host all had the right sign. Ten widths in GaN were within 11% on average, but their order was unreliable.", "cross_sections": "Missed badly. 30 of 44 got a value. The 16 that release under three times their relaxation energy were off by a median factor of 10, and by up to 10⁵. The other 14 were off by a median factor of about 6,000, and by up to 10¹⁰ or more, nearly all too low, as were all 7 at attractive centres.", "barriers": "Missed. The cross-sections' own had a value for only 11, which missed by 0.02 eV on average, or as much as their size. Of the 16 classical barriers on the curves, 8 were under 0.1 eV, and the rest were 0.12 to 2.3 eV. So a high barrier or a small cross-section here doesn't show that the real capture is slow."}, "known_error": "A random sample, of 69 levels of 25 defects, was repeated in HSE06 in a cell about twice as large, at one k-point. In gaps over 2 eV the levels moved by 0.3% of the gap on average, the relaxation energies by 1.5% of their mean and the barriers by 5% of theirs. In narrower gaps those were 1.3%, 7% and 27%, the last mostly in a few cases. Cross-sections typically moved under twofold, but at worst by over 10⁵ (in Ge). By the later, fuller set of those repeats, about one in nine distances between the minima, and one in seven Huang–Rhys factors, moved by 10% or more. Searching 26 crossings in all coordinates changed their barriers by about 20% of their mean, and lowered 5 by over 0.1 eV. In a small cell, VASP's HSE06 repeated 172 sums of the two relaxation energies to 0.3% of their mean in the wider gaps, and to 0.5% in the narrower. In one more it ended in another electronic state, and was 55% higher. A barrier that rests on an extended curve is rough. Searching 61 defects again, with three times the random moves, found a lower state at 7 of their 183 stable charges (4%).", "definitions": "Q is the mass-weighted distance along the straight line from the higher charge's minimum (x = 0) to the lower's (x = 1). A charge's relaxation energy is its energy at the other's structure above its own minimum. Its phonon energy is from the cell's curvature along Q about that minimum, and its Huang–Rhys factor counts the phonons in its relaxation. A barrier on the curves is the least classical energy at which the two states meet, with the carrier at its band's edge. Tunnelling or a crossing off the line can make a real activation energy far lower, and a repulsive centre's field adds to it. Marcus's is (released − λ)²/4λ, for the mean relaxation energy λ, where the two are within twofold. A capture is inverted if it releases more than the final charge's relaxation energy. Light's energies are vertical ones, between the level and that band's edge. They're given where they lie in the gap and both charges keep the carrier on the defect, and don't show that it glows. A width is at half height, for a Gaussian. It takes one vibration along the line for all those in the cell, and so is narrower than they would give wherever soft and stiff ones both take part. A cross-section is for direct capture by many phonons alone, into one final structure, and is the coefficient over √(3kT/m), with the density-of-states mass. It leaves out capture through excited or hydrogen-like states, other vibrations, Auger capture and light, so a real one can be far larger. The carrier is taken to be in its band, though many oxides trap holes by themselves. A host's atom between the sites, with an empty site beside it, has sometimes just swung aside by about 1 Å, with its bonds whole. A small v is a vacancy.", "notes_with_values_in_HSE06_unless_they_name_another_method": ["Some of these results are doubtful; see the notes after them."], "band_gap_eV": {"HSE06": 3.21, "DD-r²SCAN": 3.69, "HISS": 4.06, "r²SCAN": 2.36}, "level_above_valence_band_eV": {"HSE06": 0.07, "DD-r²SCAN": 0.25, "HISS": 0.23, "r²SCAN": -0.11}, "distance_between_the_minima_u½Å": {"HSE06": 1.96, "DD-r²SCAN": 2.1, "HISS": 2.34, "r²SCAN": 1.72}, "longest_move_of_an_atom_Å": {"HSE06": 0.2, "DD-r²SCAN": 0.23, "HISS": 0.27, "r²SCAN": 0.13}, "part_of_each_relaxation_energy_from_ions_beyond_the_cell_eV": 0.14, "states": [{"charge": 2, "net_spin_μB": 1, "structure_in_HSE06": "One Mn lies on a 4-fold site of Ga, with 5 N at 1.83 to 2.35 Å. One N lies 0.72 Å from a 4-fold site of N, with 1 N at 1.24 Å, 1 Mn at 1.87 Å and 1 Ga at 1.95 Å. Those two atoms are 1.87 Å apart. Of the host's other atoms, these have drawn apart: Ga–N from 1.95 to 2.81 Å.", "relaxation_is_a_rough_one_from_an_extended_curve_in": "r²SCAN", "relaxation_energy_eV": {"HSE06": 0.55, "DD-r²SCAN": 0.53, "HISS": 0.6, "r²SCAN": 0.5}, "phonon_energy_meV": {"HSE06": 28, "DD-r²SCAN": 26, "HISS": 27, "r²SCAN": 31}, "Huang_Rhys_factor": {"HSE06": 16.0, "DD-r²SCAN": 16.0, "HISS": 18.0, "r²SCAN": 13.0}}, {"charge": 1, "net_spin_μB": 2, "structure_in_HSE06": "One Mn lies on a 4-fold site of Ga, with 5 N at 1.83 to 2.03 Å. One N lies 0.76 Å from a 4-fold site of N, with 1 N at 1.28 Å, 1 Mn at 1.83 Å and 1 Ga at 1.89 Å. Those two atoms are 1.83 Å apart. Of the host's other atoms, these have drawn apart: Ga–N from 1.95 to 2.90 Å.", "relaxation_energy_eV": {"HSE06": 0.79, "DD-r²SCAN": 0.79, "HISS": 0.81, "r²SCAN": 0.67}, "phonon_energy_meV": {"HSE06": 43, "DD-r²SCAN": 42, "HISS": 41, "r²SCAN": 41}, "Huang_Rhys_factor": {"HSE06": 17.0, "DD-r²SCAN": 17.0, "HISS": 18.0, "r²SCAN": 14.0}}], "electron_capture": {"reaction": "Mn_Ga–N_i(+2) + e⁻ → Mn_Ga–N_i(+1)", "centre": "attractive", "energy_released_eV": {"HSE06": 3.15, "DD-r²SCAN": 3.44, "HISS": 3.83, "r²SCAN": 2.48}, "barrier_rests_on_an_extended_curve_in": "HSE06, DD-r²SCAN, HISS and r²SCAN", "barrier_on_the_curves_eV": {"DD-r²SCAN": "over 2.5", "HISS": "over 2.5"}, "Marcus's_barrier_eV": {"HSE06": 2.31, "DD-r²SCAN": "over 2.5", "HISS": "over 2.5", "r²SCAN": 1.55}, "emitted_light_eV": {"HSE06": 2.36, "DD-r²SCAN": 2.66, "HISS": 3.02, "r²SCAN": 1.81}, "its_width_at_0_K_eV": {"HSE06": 0.45, "DD-r²SCAN": 0.43, "r²SCAN": 0.44}, "doubts_on_the_cross_section": "In HSE06 the capture releases over three times its relaxation energy, where one vibration gives far too little, and other routes usually take over. An attractive centre often captures much faster through its hydrogen-like states.", "direct_multiphonon_cross_section_at_300_K_cm²": {"HSE06": "under 1e-24", "DD-r²SCAN": "under 1e-24", "HISS": "under 1e-24", "r²SCAN": 6e-24}, "in_HSE06": {"coupling_eV_per_u½Å": 0.01, "coupling_taken_at": "Mn_Ga–N_i(+1)", "Sommerfeld_factor_at_300_K": 15.0}}, "hole_capture": {"reaction": "Mn_Ga–N_i(+1) + h⁺ → Mn_Ga–N_i(+2)", "centre": "repulsive", "energy_released_eV": {"HSE06": 0.07, "DD-r²SCAN": 0.25, "HISS": 0.23, "r²SCAN": -0.11}, "barrier_on_the_curves_eV": {"DD-r²SCAN": 0.05, "HISS": 0.08}, "Marcus's_barrier_eV": {"HSE06": 0.14, "DD-r²SCAN": 0.06, "HISS": 0.08, "r²SCAN": 0.21}, "absorbed_light_that_frees_the_carrier_eV": {"HSE06": 0.85, "DD-r²SCAN": 1.03, "HISS": 1.03, "r²SCAN": 0.55}, "direct_multiphonon_cross_section_at_300_K_cm²": {"HSE06": 1.4e-18, "DD-r²SCAN": 5.3e-17, "HISS": 2.5e-17, "r²SCAN": 2.5e-20}, "its_range_among_the_hybrids_in_decades": 1.6, "in_HSE06": {"coupling_eV_per_u½Å": 0.061, "coupling_taken_at": "Mn_Ga–N_i(+2)", "Sommerfeld_factor_at_300_K": 0.0056, "coefficient_at_300_K_cm³_per_s": 1.4e-11, "cross_section_cm²": {"150 K": 2.5e-20, "450 K": 9e-18}, "its_activation_energy_near_300_K_eV": 0.13}}, "agreement_between_methods": {"the_level_lies": {"in the gap's lower half": "HSE06, DD-r²SCAN and HISS", "outside the gap": "r²SCAN"}, "the_lower_barrier_on_the_curves_is": {"the hole's": "HSE06, DD-r²SCAN, HISS and r²SCAN"}, "the_electron's_capture_is": {"inverted": "HSE06, DD-r²SCAN, HISS and r²SCAN"}, "the_hole's_capture_is": {"not inverted": "HSE06, DD-r²SCAN, HISS and r²SCAN"}, "range_of_λ_among_the_hybrids_as_percent_of_its_mean": 6}, "atoms_in_HSE06": {"orbital_that_takes_the_carrier": "By Löwdin's projections at x = 0.5 and one k-point, which can make like atoms differ, it has 26% on Mn1 (mostly d), 17% on N5 (mostly p), 12% on N2 (mostly p), 11% on N3 (mostly p), 7% on N4 (mostly p) and 6% on N1 (mostly p), and 3% on the half of the atoms that is furthest from the defect.", "bonds_and_near_distances_that_change_most_Å_from_+2_to_+1": ["N2–Mn1 2.347 → 2.031", "N3–Mn1 1.828 → 1.922", "N4–Mn1 1.838 → 1.929", "N5–Mn1 1.876 → 1.951", "Ga3–N5 2.011 → 1.947", "N3–Ga2 2.032 → 1.967"], "columns": "atom | place at x = 0, in Å from the defect's middle | move to x = 1, in Å | moments at x = 0 and 1, in μB | Bader charges likewise", "nearest_atoms": ["N1 | 0.63 0.67 -0.17 | 0.00 0.07 0.02 | -0.59 -0.54 | -0.61 -0.65", "Mn1 | -0.63 -0.67 0.17 | 0.12 0.00 -0.09 | 2.67 3.02 | 1.62 1.60", "N2 | 1.40 -0.05 -0.83 | -0.13 -0.13 0.06 | -0.53 -0.28 | -0.70 -0.85", "N3 | -2.07 0.25 -0.48 | -0.01 0.05 0.01 | -0.08 -0.03 | -1.49 -1.57", "N4 | -0.50 -0.65 2.00 | -0.01 0.02 0.01 | -0.07 -0.04 | -1.50 -1.56", "N5 | -0.53 -2.42 -0.48 | 0.03 -0.10 -0.04 | -0.06 0.04 | -1.56 -1.66", "Ga1 | 1.09 2.52 0.25 | 0.01 0.01 0.00 | -0.05 -0.03 | 1.70 1.70", "Ga2 | -2.05 2.18 0.13 | 0.00 -0.02 0.00 | 0.00 0.01 | 1.70 1.70", "Ga3 | 1.14 -3.37 0.12 | -0.01 -0.02 -0.02 | 0.00 0.01 | 1.69 1.70"]}, "curves_in_HSE06": {"columns": "x | Q in u½Å | the cell's energy in eV above its own minimum, of Mn_Ga–N_i(+2) | of Mn_Ga–N_i(+1). Brackets mark a point that the curve leaves out, as one charge's electrons are changing their state there or before it, and a dash one that wasn't obtained.", "points": ["-2.29 | -4.49 | 2.620 | –", "-1.78 | -3.49 | 1.443 | –", "-1.25 | -2.45 | 0.644 | –", "-0.61 | -1.19 | 0.138 | (1.318)", "0.00 | 0.00 | 0.000 | 0.642", "0.25 | 0.49 | 0.024 | 0.386", "0.50 | 0.98 | 0.097 | 0.184", "0.75 | 1.47 | 0.223 | 0.049", "1.00 | 1.96 | 0.402 | 0.000", "1.43 | 2.80 | (0.713) | 0.176", "1.77 | 3.48 | – | 0.637", "2.11 | 4.13 | – | 1.442", "2.42 | 4.75 | – | 2.652"]}, "host_crystal": {"primitive_cell_Å": ["3.1839 0.0000 0.0000", "-1.5920 2.7574 0.0000", "0.0000 0.0000 5.1846"], "supercell_matrix": [[3, -1, 1], [-2, -3, 2], [1, -2, -2]], "nearest_image_Å": 12.6, "means_over_directions_in_r²SCAN": {"optical_permittivity": 5.43, "static_permittivity": 9.95, "mean_longitudinal_optical_phonon_meV": 91}, "masses_of_one_band_and_valley_in_HSE06": {"electron": {"density_of_states": 0.2, "harmonic_mean": 0.2}, "hole": {"density_of_states": 1.4, "harmonic_mean": 0.51}}}, "notes_on_the_results": {"notes_with_values_in_HSE06_unless_they_name_another_method": ["This Mn_Ga–N_i(+2) lies 0.34 eV above the lowest that was found at that charge, and so is metastable. The level between the two charges' lowest states is at 0.41 eV from the valence band's edge.", "Mn_Ga–N_i(+2) has opposed moments, and may be a broken-symmetry stand-in for its true spin state.", "Mn_Ga–N_i(+1) has opposed moments, and may be a broken-symmetry stand-in for its true spin state.", "In HISS the carrier changes its orbital on the defect between the minima. The curves keep to one orbital, so barriers beyond that change are less sure.", "In r²SCAN the level lies outside the gap, so one of the two charges would give up its carrier to a band."]}, "run_times": ["HSE06 relaxation and search for lower electronic states in our DFT code, 4 runs (157 atoms): 33 to 68 s each on one H100.", "HSE06 in our DFT code: both charges' relaxations, the points of both curves, and the searches for lower electronic states (157 atoms): 244 s on one H100.", "HSE06 relaxation of the perfect supercell, and band edges in the primitive cell, in our DFT code (156 atoms): 19 s on one H200.", "HSE06 electron–phonon couplings with the band edges in our DFT code (157 atoms): 154 s on one H100.", "DD-r²SCAN in our DFT code: both charges' relaxations, the points of both curves, and the searches for lower electronic states (157 atoms): 276 s on one H100.", "DD-r²SCAN relaxation of the perfect supercell, and band edges in the primitive cell, in our DFT code (156 atoms): 17 s on one H200.", "HISS in our DFT code: both charges' relaxations, the points of both curves, and the searches for lower electronic states (157 atoms): 313 s on one H100.", "HISS relaxation of the perfect supercell, and band edges in the primitive cell, in our DFT code (156 atoms): 28 s on one H200.", "r²SCAN in our DFT code: both charges' relaxations, the points of both curves, and the searches for lower electronic states (157 atoms): 1,331 s on 32 vCPUs (AMD EPYC 9755).", "r²SCAN relaxation of the perfect supercell, and band edges in the primitive cell, in our DFT code (156 atoms): 12 s on one H200."]}